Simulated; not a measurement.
{"formula": "Ag2PbHgCl6", "space_group": "R3", "property": "relaxed structure and formation energy", "method": {"name": "r²SCAN+rVV10", "program": "dft"}, "notes": ["A learned potential took the relaxation's first steps, and DFT finished it. No distortion of lower symmetry was looked for, except any that an order of spins or orbitals brings, so the crystal may be unstable against one.", "The values with spin–orbit coupling rest on a further run, with no atom moved. All the others leave it out. In our tests on four compounds of Pb, formation energies lay 0.12 eV per atom below measured enthalpies on average without the coupling, and 0.03 below with it.", "The hull is built from a list of measured and predicted phases of these elements, in the same method. Most of those were relaxed by a learned potential and then loosely by DFT, which in a few left the potential's cell as it was.", "In our tests the cohesive energies of 22 transition metals missed by 0.4 eV per atom on average, and a compound carries its elements' errors in proportion.", "Without spin–orbit coupling, which lowers free atoms of Tl, Pb, Bi and Po, the cohesive energy is too high.", "A label such as Ag1 counts that element's sites, in the structure's order.", "The formation energy is relative to fcc Ag, fcc Pb, solid Hg and Cl₂ molecules.", "Our list of phases has no other structure of this formula, so none was compared.", "r²SCAN+rVV10 puts Cu's and Ag's filled d levels too high, so such a compound's gap is typically 1 to 2 eV too narrow, and can close."], "structure": {"cell": {"a": 6.921, "c": 18.58}, "sites": [["Ag", "3a", 0, 0, 0], ["Ag", "3a", 0, 0, 0.4936], ["Pb", "3a", 0, 0, 0.1982], ["Hg", "3a", 0, 0, 0.6956], ["Cl", "9b", 0.0213, 0.7121, 0.5985], ["Cl", "9b", 0.0132, 0.3436, 0.7608]], "relaxed_in": "r²SCAN+rVV10", "before_relaxation": {"source": "a calculated one from the Alexandria database", "space_group": "R3", "cell": {"a": 7.039, "c": 18.952}, "sites": [["Ag", "3a", 0, 0, 0], ["Ag", "3a", 0, 0, 0.4967], ["Pb", "3a", 0, 0, 0.202], ["Hg", "3a", 0, 0, 0.7014], ["Cl", "9b", 0.015, 0.7098, 0.6037], ["Cl", "9b", 0.0165, 0.3461, 0.7658]]}}, "values": {"formation_energy_eV_per_atom": -0.915, "energy_above_hull_meV_per_atom": 47, "cohesive_energy_eV_per_atom": 2.72, "band_gap_eV": 2.01, "gap_is_direct": false, "least_direct_gap_eV": 2.24, "density_g_per_cm3": 5.4, "volume_Å3_per_atom": 25.7, "magnetic_order": "none", "formation_energy_with_spin_orbit_eV_per_atom": -0.878, "band_gap_with_spin_orbit_eV": 1.92, "least_direct_gap_with_spin_orbit_eV": 2.14, "dimensions_of_bonding": 3, "is_polar": true, "nearest_neighbours_Å": {"Hg–Cl": 2.63, "Ag–Cl": 2.65, "Pb–Cl": 2.83}, "neighbours": {"Ag1": "6 Cl (3 at 2.65 and 3 at 2.83 Å) [AgCl₆ octahedron, angles 83 to 99°]", "Ag2": "6 Cl (3 at 2.66 and 3 at 2.84 Å) [AgCl₆ octahedron, angles 78 to 100°]", "Pb": "6 Cl (3 at 2.83 and 3 at 2.95 Å) [PbCl₆ octahedron, angles 82 to 102°]", "Hg": "6 Cl (3 at 2.63 and 3 at 2.75 Å) [HgCl₆ octahedron, angles 82 to 100°]", "Cl1": "2 Ag at 2.65 and 2.84 Å, 1 Hg at 2.75 Å and 1 Pb at 2.83 Å", "Cl2": "1 Hg at 2.63 Å, 2 Ag at 2.66 and 2.83 Å and 1 Pb at 2.95 Å"}, "shortest_distances_of_other_pairs_Å": {"Ag–Pb": 3.68, "Ag–Hg": 3.75}, "lowest_mixture_of_other_formulas": [{"formula": "AgCl", "space_group": "Fm-3m", "share_of_atoms": 0.4, "formation_energy_eV_per_atom": -0.673, "structure_is_from": "the Materials Project"}, {"formula": "HgCl2", "space_group": "Pnma", "share_of_atoms": 0.3, "formation_energy_eV_per_atom": -0.845, "structure_is_from": "the Materials Project"}, {"formula": "PbCl2", "space_group": "Pnma", "share_of_atoms": 0.3, "formation_energy_eV_per_atom": -1.464, "structure_is_from": "the Materials Project"}], "energy_above_that_mixture_meV_per_atom": 47}, "notes_on_the_results": {"notes": ["Through its 6 Cl, Ag1 shares a face with 1 Pb, edges with 3 Hg, and corners with 6 Ag (Ag–Cl–Ag 130 to 138°) and 3 Pb. Through its 6 Cl, Ag2 shares a face with 1 Hg, edges with 3 Pb, and corners with 6 Ag (Ag–Cl–Ag 130 to 138°) and 3 Hg. Through its 6 Cl, Pb shares a face with 1 Ag, edges with 3 Ag, and corners with 3 Ag and 6 Hg. Through its 6 Cl, Hg shares a face with 1 Ag, edges with 3 Ag, and corners with 3 Ag and 6 Pb.", "No moments survive from a start with parallel spins.", "The band gap is indirect, from the zone-boundary point k = (0, 0.5, 1) to the zone-boundary point k = (0.5, 0, 0.5). The least direct gap lies at a point near k = (0.13, −0.11, 0.27). Here k is in the reciprocal axes of the conventional cell."], "on_the_method": {"known_error": "On compounds with a large volume per atom in our tests, it missed measured formation enthalpies by 0.06 eV per atom and volumes by 1.7% on average. Its competing phases and elements may have used any of our builds. Put on one zero, their energies agreed within 0.13 meV per atom in nine of ten, but about one magnetic run in fifty ended in another state."}}, "run_times": {"relaxation_and_ground_state": ["The learned potential PET-MAD, first guess at the structure, which DFT may not use (10 atoms): 10 s on 4 vCPUs (Intel Xeon).", "r²SCAN+rVV10 single point, 3 runs (10 atoms): from 10 s (3×3×3 k-mesh) to 24 s (196 k-points) on 4 vCPUs (Intel Xeon), summing to 48 s.", "r²SCAN+rVV10 relaxation (10 atoms, 50 k-points, 5 steps): 12 s on 16 vCPUs (Intel Xeon).", "r²SCAN+rVV10 single point with band energies, 4 runs (10 atoms, 50 k-points): from 12 s (bands at 7 k-points) to 23 s (bands at 41 k-points) on 4 vCPUs (Intel Xeon), summing to 65 s.", "r²SCAN+rVV10+SOC single point with band energies (10 atoms, 3×3×3 k-mesh, bands at 9 k-points): 10 s on 16 vCPUs (Intel Xeon).", "Together these used 14 vCPU-minutes."]}}